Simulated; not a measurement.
{"step": "AlBrCl* → AlBr* + Cl*", "face": "Al₃Ta(110)", "about": "Part of a network of reactions for the thermal atomic layer deposition of Al3Ta on itself. The slab was cut from the crystal at rev-vdW-DF2's lattice (a = 3.846, c = 8.550 Å), and is 8.1 Å thick, with its lowest 57% of atoms held and Al outermost. In rev-vdW-DF2 it had the lowest surface energy of 23 endings of 9 low-index faces that aren't polar, each in its smallest cell, at chemical potentials midway between those of the film's equilibria with its two neighbouring solids. In rev-vdW-DF2's tests of this slab with Cl, CO and an adatom, a finer k-mesh than the energies' moved an energy of adsorption by up to 0.01 eV (0.7%), a wider cell (where the site was the same) by 0.01 eV (0.6%), and more held layers by 0.04 eV (2.3%), where the percentages are of those energies' mean size.", "method": "Plane-wave PAW DFT in our DFT code. rev-vdW-DF2 made the structures and vibrations, from starts that learned potentials proposed, and r²SCAN+rVV10, optB88-vdW and RPBE are single points on those structures. optB88-vdW is close kin to rev-vdW-DF2, so their agreement shows little, and RPBE has no dispersion, so it binds large fragments too weakly. A star marks what is adsorbed. Each fragment is alone in its cell on a clean face, where a film that grows is crowded and rough. Energies are electronic, with no zero-point energy unless they say so. The slab is Al66Ta18, with its lowest 48 atoms held, in a cell of 1.40 nm² by 25 Å, with a dipole correction. Its k-mesh is 2×2 shifted for structures and 3×3 for energies, which are extrapolated from a Gaussian smearing of 0.2 eV. Each energy had a search for lower electronic states. rev-vdW-DF2's also tested for a magnet, and the other methods have spin only where it found one. Wavenumbers are with the slab held still, so by the reduced mass the stretch of a bond to one of its atoms is too low, by up to about half where that atom is much the lighter. Reactants and products are each at their lowest found, and apart, from runs that aren't among those timed here. Atoms count as bonded within 1.22 times the sum of their covalent radii plus 0.1 Å, and hollows of different stacking aren't told apart.", "search": "The learned potential PET-MAD began 18 scans and 40 guesses with the bonds half made, and refined the lowest, which it also tried at 24 other places. Another learned potential climbed from 32 copies of the lowest tops. DFT tried 3 of the lowest paths, and a lower one may exist. Moves between sites and conformers are taken to be faster than the step. One calculator jumped between all these structures, which is the likely cause of any warning on its trajectory's energy.", "known_errors": ["Against 15 barriers of small molecules on Ru, Rh, Ir and NiAl, derived from measurements (three are those of functionals that match molecular beams, one of them RPBE), the mean absolute error was 0.41 eV (46% of the mean size) in rev-vdW-DF2, 0.50 (55%) in r²SCAN+rVV10, 0.35 (39%) in optB88-vdW and 0.16 (18%) in RPBE. On average rev-vdW-DF2 put the 7 from the gas 0.56 eV (77%) too low, the 5 splittings on the surface 0.29 eV (31%) too low and the 3 recombinations 0.28 eV (22%) too high. In rev-vdW-DF2, 29 differences between them of over 0.2 eV (0.87 on average) were 58% off, and 86% had the right sign. So rev-vdW-DF2 missed our pass mark (0.2 eV and 25%, with differences under 50% off and 85% right in sign). RPBE met it. Trends between faces are barely tested. No measured case had a halogen, a precursor or a large ligand, or was on Mo or a silicide.", "In all 26 whole reactions that were checked against tabulated enthalpies (of metal halides, carbonyls and RuO₄), all four methods put the way from the gaseous precursor to the film too far uphill, by a mean 1.6 to 1.9 eV a molecule (47% to 57% of the mean size). Their spread doesn't show this error, and how it's shared among the steps is unknown.", "A random 162 steps were searched again on PET-MAD alone, about three times as hard and from another seed. In rev-vdW-DF2 its top was over 0.1 eV lower (about 14% of a typical barrier) in 24, and that much higher in 11. Only 10 of the lower ones were converged saddles that lead to the products, and those were at most 0.5 eV lower.", "As a test of the program alone, VASP made r²SCAN+rVV10 single points on the same structures for 1099 steps of smaller fragments without spin. Its barriers differed from our DFT code's by a mean 0.004 eV (0.6% of their mean size), and by at most 0.03."], "outcome": "The top is a saddle that was converged on DFT's forces, with a negative curvature along its mode. DFT relaxations from its two sides gave the structures before and after it. Those could stop at 0.05 eV/Å, so either may be a shelf and no true minimum.", "top_above_the_reactants_eV": {"rev-vdW-DF2": 0.51, "r²SCAN+rVV10": 0.58, "optB88-vdW": 0.5, "RPBE": 0.5, "range": "0.08 eV, 15% of their mean size (0.08 eV without RPBE)"}, "reaction_energy_eV": {"rev-vdW-DF2": 0.49, "r²SCAN+rVV10": 0.65, "optB88-vdW": 0.47, "RPBE": 0.5, "range": "0.18 eV, 34% of their mean size (0.18 eV without RPBE)", "signs": "agree"}, "rates": {"about": "By transition-state theory, at kT/h over the highest in free energy of the top and the two sides, with no tunnelling, diffusion or count of equivalent paths. Where two fragments meet, a constant is per site, and is to be multiplied by both coverages. The adsorbate's atoms vibrate harmonically on a rigid slab, with imaginary modes and those under 50 cm⁻¹ raised to that, which understates the entropy of what is loosely bound.", "°C": [200, 300, 400], "forward": {"rev-vdW-DF2_zero_point_change_to_the_top_eV": -0.01, "rev-vdW-DF2_prefactor_over_the_top_at_300_°C_per_s": "2.6e+12", "log10_rate_constant_per_s": {"rev-vdW-DF2": [7.1, 8.0, 8.7], "r²SCAN+rVV10": [5.9, 7.2, 8.1], "optB88-vdW": [7.2, 8.1, 8.8], "RPBE": [7.2, 8.1, 8.8], "range": [1.3, 0.9, 0.7], "range_without_RPBE": [1.3, 0.9, 0.7]}}, "backward": {"rev-vdW-DF2_zero_point_change_to_the_top_eV": -0.01, "rev-vdW-DF2_prefactor_over_the_top_at_300_°C_per_s": "4.2e+12", "log10_rate_constant_per_s": {"rev-vdW-DF2": [12.5, 12.5, 12.6], "r²SCAN+rVV10": [13.0, 13.1, 13.1], "optB88-vdW": [12.3, 12.4, 12.5], "RPBE": [12.7, 12.7, 12.7], "range": [0.7, 0.7, 0.6], "range_without_RPBE": [0.7, 0.7, 0.6]}}}, "in_rev-vdW-DF2": {"apart": {"AlBrCl*": "Al to 4 Al and 1 Ta; Br to 1 Al; Cl to 1 Al", "AlBr*": "Al to 4 Al and 1 Ta", "Cl*": "Cl to 2 Al"}, "along_the_path": {"before": {"eV_against_the_top_on_the_structures_mesh": -0.52, "parting_Al1–Cl3_Å": 2.23, "bonded": "Al to 4 Al and 1 Ta; Br to 1 Al; Cl to 1 Al"}, "top": {"eV_against_the_top_on_the_structures_mesh": 0.0, "parting_Al1–Cl3_Å": 3.11, "bonded": "Al to 3 Al and 1 Ta; Cl to 2 Al"}, "after": {"eV_against_the_top_on_the_structures_mesh": 0.0, "parting_Al1–Cl3_Å": 3.4, "bonded": "Al to 4 Al and 1 Ta; Cl to 2 Al"}}, "at_the_top": {"bonds_to_the_slab_Å": {"Al1–Al(s)": [2.6, 2.86, 2.97], "Al1–Ta(s)": [2.63], "Cl3–Al(s)": [2.4, 2.54]}, "own_bonds_Å": {"Al1–Br2": 2.29}, "bader_charge_e": -0.82, "bader_charges_e": {"Al1": 0.81, "Br2": -0.77, "Cl3": -0.86}, "work_function_eV": {"clean": 4.01, "with_it": 4.55}, "d_band_centre_of_the_bonded_atoms_when_clean_eV": 0.47, "largest_move_of_a_slab_atom_Å": 0.29, "wavenumbers_cm-1": "38i 26 45 77 91 142 173 217 434", "structure_Å": "Al1 0.00 0.00 1.32; Br2 -0.93 -0.41 3.37; Cl3 2.25 -2.00 2.07; Ta(s) -0.32 -0.32 -1.28; Al(s) 1.06 -2.46 0.04; Al(s) -1.65 1.92 0.00; Al(s) 1.13 2.06 0.20; Al(s) 3.77 -2.40 0.07"}}, "notes": ["In r²SCAN+rVV10 the top lies below the reactants or the products, so the barrier is only the rise to the higher of those."], "notes_on_the_results": {"doubts": ["AlBr* moves an atom of the slab by 0.83 Å, so it doesn't simply lie on the face as that was cut."]}, "run_times": ["a search for a fragment's poses with the learned potential PET-MAD (87 atoms): 509 s on 16 vCPUs (AMD EPYC).", "a search for a step's saddles with the learned potential PET-MAD (87 atoms): 657 s on 16 vCPUs (Intel Xeon).", "rev-vdW-DF2 search for a saddle and its ends in our DFT code, with the learned potential PET-MAD choosing the steps, 2 runs (87 atoms): 476 to 1,037 s each on 16 vCPUs (Intel Xeon).", "rev-vdW-DF2 relaxation of a slab in our DFT code (84 atoms): 35 s on 16 vCPUs (AMD EPYC).", "rev-vdW-DF2 single point on a slab in our DFT code, with a search for lower electronic states, 3 runs (84 to 87 atoms): 18 to 292 s each on 16 vCPUs (AMD EPYC, Intel Xeon).", "r²SCAN+rVV10 single point on a slab in our DFT code, with a search for lower electronic states, 2 runs (84 to 87 atoms): 101 to 126 s each on 16 vCPUs (AMD EPYC).", "optB88-vdW single point on a slab in our DFT code, with a search for lower electronic states, 2 runs (84 to 87 atoms): 29 to 41 s each on 16 vCPUs (AMD EPYC).", "RPBE single point on a slab in our DFT code, with a search for lower electronic states, 2 runs (84 to 87 atoms): 28 to 37 s each on 16 vCPUs (AMD EPYC).", "searches for saddles and their ends with a learned potential, and not DFT (87 atoms): 29 s on one shared H100.", "rev-vdW-DF2 force constants of an adsorbate by finite differences in our DFT code (87 atoms): 288 s on 16 vCPUs (AMD EPYC)."]}